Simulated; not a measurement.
{"formula": "Gd(SeO3)Cl", "space_group": "Pnma", "property": "infrared spectrum", "method": {"name": "r²SCAN, from the harmonic vibrations at Γ and the Born charges, with those charges from Berry phases, and with the electronic permittivity in HSE06", "program": "dft", "known_error": "In our tests of r²SCAN on 200 measured infrared and Raman lines of 41 crystals, half of the frequencies were within 1.6% and nine in ten within 7%, soft ones worst, but no intensity was compared with a measurement; none of those tests was on a magnet."}, "notes": ["In our tests HSE06's electronic permittivity was 5% below the measured one in MnO, and 7 to 25% below PBEsol+U's in four oxides.", "By symmetry, the optical modes are 11Ag + 7B1g + 11B2g + 7B3g, seen in Raman spectra alone; 10B1u + 6B2u + 10B3u, seen in infrared spectra alone; and 7Au, seen in neither.", "Only a few kinds of bond are examined in naming a mode's motion, so it may also stretch others.", "The lines are at their harmonic, transverse frequencies. Stability away from Γ wasn't calculated. Intensities are areas, averaged over directions and for a mole of the formula as it's written. A relative one has the largest as 100, and is null where symmetry forbids the line. Brackets give the direction of the field that is absorbed. Only the main shares of the kinetic energy are given.", "The remaining notes are on the crystal's structure and ground state.", "The gap in r²SCAN is typically 20 to 30% too narrow, by our tests.", "r²SCAN can choose the wrong magnetic order, or give one to a crystal that really has none."], "caution": "The crystal's structure or ground state is in some doubt; see the notes after the results.", "structure": {"cell": {"a": 7.345, "b": 7.043, "c": 8.9}, "sites": [["Gd", "4c", 0.1072, 0.25, 0.0389], ["Se", "4c", 0.2122, 0.25, 0.6318], ["Cl", "4c", 0.4416, 0.25, 0.1828], ["O", "4c", 0.2514, 0.25, 0.817], ["O", "8d", 0.1425, 0.5745, 0.0693]], "relaxed_in": "r²SCAN", "starting_structure": "a calculated one from the Materials Project"}, "values": {"infrared_active_lines": 26, "strongest_line_cm-1": 643, "its_intensity_km_per_mol": 1069, "total_intensity_km_per_mol": 3714, "highest_polar_longitudinal_frequency_cm-1": 901, "lines": [{"frequency_cm-1": 38, "symmetry": "Au", "relative_intensity": null, "raman_active": false, "kinetic_energy": "Gd 44%, Se 36%"}, {"frequency_cm-1": 55, "symmetry": "B2g", "relative_intensity": null, "raman_active": true, "kinetic_energy": "Gd 42%, Se 26%, Cl 18%"}, {"frequency_cm-1": 59, "symmetry": "Ag", "relative_intensity": null, "raman_active": true, "kinetic_energy": "Se 46%, O 22%, Gd 22%", "motion": "shifts SeO₃ groups"}, {"frequency_cm-1": 63, "symmetry": "B1u (∥ c)", "relative_intensity": 0, "raman_active": false, "kinetic_energy": "Gd 50%, Se 23%, O 16%"}, {"frequency_cm-1": 64, "symmetry": "B2u (∥ b)", "relative_intensity": 0, "raman_active": false, "kinetic_energy": "Cl 50%, O 47%"}, {"frequency_cm-1": 65, "symmetry": "B3g", "relative_intensity": null, "raman_active": true, "kinetic_energy": "Cl 84%"}, {"frequency_cm-1": 66, "symmetry": "Au", "relative_intensity": null, "raman_active": false, "kinetic_energy": "Cl 84%"}, {"frequency_cm-1": 74, "symmetry": "B1g", "relative_intensity": null, "raman_active": true, "kinetic_energy": "Cl 90%"}, {"frequency_cm-1": 79, "symmetry": "B3u (∥ a)", "relative_intensity": 2, "raman_active": false, "kinetic_energy": "Se 40%, Gd 26%, Cl 21%"}, {"frequency_cm-1": 81, "symmetry": "Ag", "relative_intensity": null, "raman_active": true, "kinetic_energy": "Gd 73%"}, {"frequency_cm-1": 89, "symmetry": "B3g", "relative_intensity": null, "raman_active": true, "kinetic_energy": "O 34%, Se 34%, Gd 29%"}, {"frequency_cm-1": 93, "symmetry": "B2u (∥ b)", "relative_intensity": 5, "raman_active": false, "kinetic_energy": "O 53%, Cl 36%", "motion": "turns SeO₃ groups"}, {"frequency_cm-1": 93, "symmetry": "B1g", "relative_intensity": null, "raman_active": true, "kinetic_energy": "Se 45%, Gd 28%, O 19%"}, {"frequency_cm-1": 102, "symmetry": "Ag", "relative_intensity": null, "raman_active": true, "kinetic_energy": "Cl 71%"}, {"frequency_cm-1": 103, "symmetry": "B2g", "relative_intensity": null, "raman_active": true, "kinetic_energy": "Gd 42%, O 26%, Se 17%"}, {"frequency_cm-1": 105, "symmetry": "B1u (∥ c)", "relative_intensity": 0, "raman_active": false, "kinetic_energy": "O 45%, Se 32%, Gd 19%"}, {"frequency_cm-1": 106, "symmetry": "B2g", "relative_intensity": null, "raman_active": true, "kinetic_energy": "Gd 46%, Se 27%, O 21%"}, {"frequency_cm-1": 106, "symmetry": "B3u (∥ a)", "relative_intensity": 0, "raman_active": false, "kinetic_energy": "Cl 67%, Se 20%"}, {"frequency_cm-1": 115, "symmetry": "B3g", "relative_intensity": null, "raman_active": true, "kinetic_energy": "O 74%", "motion": "turns SeO₃ groups"}, {"frequency_cm-1": 127, "symmetry": "B1g", "relative_intensity": null, "raman_active": true, "kinetic_energy": "O 92%", "motion": "turns SeO₃ groups"}, {"frequency_cm-1": 136, "symmetry": "B1u (∥ c)", "relative_intensity": 1, "raman_active": false, "kinetic_energy": "Cl 80%"}, {"frequency_cm-1": 138, "symmetry": "Au", "relative_intensity": null, "raman_active": false, "kinetic_energy": "O 42%, Gd 27%, Se 27%"}, {"frequency_cm-1": 141, "symmetry": "B2g", "relative_intensity": null, "raman_active": true, "kinetic_energy": "Cl 63%, Gd 18%"}, {"frequency_cm-1": 147, "symmetry": "Ag", "relative_intensity": null, "raman_active": true, "kinetic_energy": "Gd 79%"}, {"frequency_cm-1": 152, "symmetry": "B3u (∥ a)", "relative_intensity": 0, "raman_active": false, "kinetic_energy": "Gd 77%"}, {"frequency_cm-1": 154, "symmetry": "B2u (∥ b)", "relative_intensity": 6, "raman_active": false, "kinetic_energy": "Se 39%, Gd 38%, O 22%"}, {"frequency_cm-1": 173, "symmetry": "Au", "relative_intensity": null, "raman_active": false, "kinetic_energy": "O 83%", "motion": "turns SeO₃ groups"}, {"frequency_cm-1": 173, "symmetry": "B2g", "relative_intensity": null, "raman_active": true, "kinetic_energy": "O 47%, Gd 33%, Se 19%"}, {"frequency_cm-1": 180, "symmetry": "B1g", "relative_intensity": null, "raman_active": true, "kinetic_energy": "Gd 62%, O 19%, Se 19%"}, {"frequency_cm-1": 188, "symmetry": "B3g", "relative_intensity": null, "raman_active": true, "kinetic_energy": "Gd 63%, Se 20%, O 16%"}, {"frequency_cm-1": 191, "symmetry": "Ag", "relative_intensity": null, "raman_active": true, "kinetic_energy": "Se 48%, O 39%"}, {"frequency_cm-1": 197, "symmetry": "B3u (∥ a)", "relative_intensity": 10, "raman_active": false, "kinetic_energy": "Gd 37%, Se 31%, O 25%"}, {"frequency_cm-1": 204, "symmetry": "B1u (∥ c)", "relative_intensity": 14, "raman_active": false, "kinetic_energy": "O 56%, Gd 38%"}, {"frequency_cm-1": 208, "symmetry": "B1u (∥ c)", "relative_intensity": 18, "raman_active": false, "kinetic_energy": "Gd 36%, Se 26%, Cl 24%"}, {"frequency_cm-1": 217, "symmetry": "B3u (∥ a)", "relative_intensity": 0, "raman_active": false, "kinetic_energy": "Cl 47%, O 37%"}, {"frequency_cm-1": 219, "symmetry": "Ag", "relative_intensity": null, "raman_active": true, "kinetic_energy": "O 63%, Se 19%"}, {"frequency_cm-1": 224, "symmetry": "B2g", "relative_intensity": null, "raman_active": true, "kinetic_energy": "Se 43%, O 38%", "motion": "shifts SeO₃ groups"}, {"frequency_cm-1": 225, "symmetry": "Ag", "relative_intensity": null, "raman_active": true, "kinetic_energy": "Cl 80%, O 16%"}, {"frequency_cm-1": 229, "symmetry": "B3u (∥ a)", "relative_intensity": 8, "raman_active": false, "kinetic_energy": "O 54%, Cl 41%"}, {"frequency_cm-1": 240, "symmetry": "B2g", "relative_intensity": null, "raman_active": true, "kinetic_energy": "Cl 92%"}, {"frequency_cm-1": 245, "symmetry": "B1u (∥ c)", "relative_intensity": 0, "raman_active": false, "kinetic_energy": "Cl 66%, Se 21%"}, {"frequency_cm-1": 274, "symmetry": "Au", "relative_intensity": null, "raman_active": false, "kinetic_energy": "O 80%", "motion": "stretches Gd–O"}, {"frequency_cm-1": 284, "symmetry": "B3g", "relative_intensity": null, "raman_active": true, "kinetic_energy": "O 94%", "motion": "turns SeO₃ groups"}, {"frequency_cm-1": 286, "symmetry": "B2u (∥ b)", "relative_intensity": 14, "raman_active": false, "kinetic_energy": "O 89%", "motion": "turns SeO₃ groups"}, {"frequency_cm-1": 288, "symmetry": "B1g", "relative_intensity": null, "raman_active": true, "kinetic_energy": "O 94%", "motion": "turns SeO₃ groups"}, {"frequency_cm-1": 324, "symmetry": "Au", "relative_intensity": null, "raman_active": false, "kinetic_energy": "O 93%", "motion": "bends SeO₃ groups"}, {"frequency_cm-1": 337, "symmetry": "B2u (∥ b)", "relative_intensity": 4, "raman_active": false, "kinetic_energy": "O 91%", "motion": "bends SeO₃ groups"}, {"frequency_cm-1": 338, "symmetry": "B1g", "relative_intensity": null, "raman_active": true, "kinetic_energy": "O 87%", "motion": "bends SeO₃ groups"}, {"frequency_cm-1": 339, "symmetry": "B3g", "relative_intensity": null, "raman_active": true, "kinetic_energy": "O 89%", "motion": "bends SeO₃ groups"}, {"frequency_cm-1": 415, "symmetry": "Ag", "relative_intensity": null, "raman_active": true, "kinetic_energy": "O 75%, Se 24%", "motion": "bends SeO₃ groups"}, {"frequency_cm-1": 426, "symmetry": "B3u (∥ a)", "relative_intensity": 14, "raman_active": false, "kinetic_energy": "O 71%, Se 26%", "motion": "bends SeO₃ groups"}, {"frequency_cm-1": 430, "symmetry": "B1u (∥ c)", "relative_intensity": 0, "raman_active": false, "kinetic_energy": "O 81%, Se 18%", "motion": "bends SeO₃ groups"}, {"frequency_cm-1": 431, "symmetry": "B2g", "relative_intensity": null, "raman_active": true, "kinetic_energy": "O 83%, Se 16%", "motion": "bends SeO₃ groups"}, {"frequency_cm-1": 482, "symmetry": "Ag", "relative_intensity": null, "raman_active": true, "kinetic_energy": "O 85%, Se 15%", "motion": "bends SeO₃ groups"}, {"frequency_cm-1": 501, "symmetry": "B2g", "relative_intensity": null, "raman_active": true, "kinetic_energy": "O 83%, Se 17%", "motion": "bends SeO₃ groups"}, {"frequency_cm-1": 502, "symmetry": "B3u (∥ a)", "relative_intensity": 19, "raman_active": false, "kinetic_energy": "O 82%, Se 17%", "motion": "bends SeO₃ groups"}, {"frequency_cm-1": 516, "symmetry": "B1u (∥ c)", "relative_intensity": 5, "raman_active": false, "kinetic_energy": "O 82%, Se 16%", "motion": "bends SeO₃ groups"}, {"frequency_cm-1": 643, "symmetry": "B2u (∥ b)", "relative_intensity": 100, "raman_active": false, "kinetic_energy": "O 83%, Se 17%", "motion": "stretches Se–O antisymmetrically"}, {"frequency_cm-1": 643, "symmetry": "Au", "relative_intensity": null, "raman_active": false, "kinetic_energy": "O 83%, Se 17%", "motion": "stretches Se–O antisymmetrically"}, {"frequency_cm-1": 689, "symmetry": "B3g", "relative_intensity": null, "raman_active": true, "kinetic_energy": "O 86%", "motion": "stretches Se–O antisymmetrically"}, {"frequency_cm-1": 692, "symmetry": "B1g", "relative_intensity": null, "raman_active": true, "kinetic_energy": "O 86%", "motion": "stretches Se–O antisymmetrically"}, {"frequency_cm-1": 719, "symmetry": "B1u (∥ c)", "relative_intensity": 78, "raman_active": false, "kinetic_energy": "O 85%", "motion": "stretches Se–O antisymmetrically"}, {"frequency_cm-1": 747, "symmetry": "Ag", "relative_intensity": null, "raman_active": true, "kinetic_energy": "O 85%", "motion": "stretches Se–O antisymmetrically"}, {"frequency_cm-1": 770, "symmetry": "B3u (∥ a)", "relative_intensity": 16, "raman_active": false, "kinetic_energy": "O 87%", "motion": "stretches Se–O antisymmetrically"}, {"frequency_cm-1": 818, "symmetry": "B2g", "relative_intensity": null, "raman_active": true, "kinetic_energy": "O 88%", "motion": "stretches Se–O"}, {"frequency_cm-1": 851, "symmetry": "B3u (∥ a)", "relative_intensity": 1, "raman_active": false, "kinetic_energy": "O 91%", "motion": "stretches Se–O symmetrically"}, {"frequency_cm-1": 861, "symmetry": "B1u (∥ c)", "relative_intensity": 27, "raman_active": false, "kinetic_energy": "O 91%", "motion": "stretches Se–O symmetrically"}, {"frequency_cm-1": 863, "symmetry": "Ag", "relative_intensity": null, "raman_active": true, "kinetic_energy": "O 92%", "motion": "stretches Se–O symmetrically"}, {"frequency_cm-1": 867, "symmetry": "B2g", "relative_intensity": null, "raman_active": true, "kinetic_energy": "O 89%", "motion": "stretches Se–O"}]}, "ground_state": {"method": "r²SCAN", "program": "dft", "energy_above_hull_meV_per_atom": 0, "magnetic_order": "antiferromagnetic", "kind_of_order_is_decided_in_this_method": false}, "notes_on_the_results": {"notes": ["The Born charges, as means over directions and each element's atoms, are 4.20 for Gd, 2.91 for Se, −1.30 for Cl and −1.94 for O. A line's dipole needn't follow from the mean Born charges, since their principal values run from 1.91 to 3.81 for Se, from −2.19 to −0.76 for Cl and from −3.91 to −0.79 for O.", "The remaining notes are on the crystal's structure and ground state.", "The magnetic order is undecided, since the lowest states are too close to rank with confidence."]}, "run_times": {"this_property": ["r²SCAN finite-difference Γ-point phonons with their ground state (24 atoms, 24 k-points, spin-polarised): 11 min on 16 vCPUs (AMD EPYC).", "r²SCAN single point with Berry-phase polarisation, 23 runs (24 atoms, 36 k-points, spin-polarised): 19 to 33 s each on 16 vCPUs (AMD EPYC), summing to 10 min.", "HSE06 single point (24 atoms, 8 k-points, spin-polarised): 41 s on 16 vCPUs (AMD EPYC).", "HSE06 DFPT permittivity and Born charges with their ground state (24 atoms, 8 k-points, further k-points of its own for the field's response, spin-polarised): 9.5 min on 32 vCPUs (AMD EPYC).", "Together these used 11 vCPU-hours."]}}